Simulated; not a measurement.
{"formula": "LaRh", "space_group": "Cmcm", "property": "relaxed structure and ground state", "method": {"name": "optB86b-vdW", "program": "VASP 6.6.1", "in_general": "The crystal is relaxed with density functional theory in VASP, a plane-wave PAW code, using optB86b-vdW, a nonlocal van der Waals functional, with spin. DFT starts from a learned potential's guess (PET-MAD or PET-OMat) where that lies near the starting structure, and from the starting structure too where the guess goes far. A few collinear magnetic orders are tried wherever a moment survives, and the relaxation keeps the starting symmetry unless such an order lowers it. All this is at 0 K, for perfectly ordered crystals, without zero-point energy, spin–orbit coupling or a Hubbard U. VASP gives the energies, forces and stresses, and our own optimiser moves the atoms and the cell, with the stress corrected for the finite cutoff."}, "structure": {"cell": {"a": 3.95, "b": 11.215, "c": 4.184}, "sites": [["La", "4c", 0, 0.1391, 0.25], ["Rh", "4c", 0, 0.4105, 0.25]], "relaxed_in": "optB86b-vdW", "starting_structure": "a calculated one from the Materials Project", "before_relaxation": {"space_group": "Cmcm", "cell": {"a": 3.965, "b": 11.485, "c": 4.148}, "sites": [["La", "4c", 0, 0.1386, 0.25], ["Rh", "4c", 0, 0.4116, 0.25]]}}, "values": {"volume_Å3_per_atom": 23.17, "density_g_per_cm3": 8.67, "formation_energy_eV_per_atom": -0.724, "band_gap_eV": 0.0, "magnetic_order": "none"}, "notes_on_the_results": {"notes": ["Relaxed LaRh: space group Cmcm, 4 atoms in the primitive cell, 23.17 Å³ per atom, 8.67 g/cm³", "Neighbours: La has 7 Rh (4 at 2.93, 1 at 3.04 and 2 at 3.24 Å) and 8 La (2 at 3.76, 4 at 3.80 and 2 at 3.95 Å). Rh has 2 Rh at 2.90 Å and 7 La (4 at 2.93, 1 at 3.04 and 2 at 3.24 Å).", "Formation energy: −0.724 eV per atom, from double hcp La (space group P6_3/mmc) and fcc Rh (space group Fm-3m).", "Magnetism: no moments. No lower state came from starting with parallel spins.", "Band gap (optB86b-vdW): none, so it is a metal. The density of states at the Fermi level, averaged over about 0.1 eV, is 0.40 per eV per atom."]}, "run_times": {"this_calculation": ["VASP, optB86b-vdW single point, 3 runs (4 atoms, light settings): from 40 s (75 k-points, spin-polarised) to 84 s (240 k-points, spin-polarised) on 16 vCPUs, summing to 2.8 min.", "The learned potential PET-OMat, finite-difference Hessian to precondition DFT's relaxation, 2 runs (4 atoms): 8 to 10 s each on 4 vCPUs (Intel Xeon).", "VASP, optB86b-vdW relaxation, 2 runs (4 atoms): 2.6 min (200 k-points, 4 steps) and 5.8 min (1,200 k-points, 3 steps) on 16 vCPUs.", "VASP, optB86b-vdW single point with band energies (4 atoms, 480 k-points, bands at 238 k-points): 2.2 min on 16 vCPUs (AMD EPYC).", "Together these used 3.5 vCPU-hours."]}}